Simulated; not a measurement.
{"formula": "SrTa2O6", "space_group": "Pnma", "property": "dielectric response", "method": {"name": "r²SCAN perturbation theory, at 0 K", "program": "dft", "known_error": "In our tests against measurements, in r²SCAN, electronic permittivities under 5, in transition metals' compounds, were typically 10% off (4 crystals), and static ones over 40 were from 6 to 130% too high, the largest worst (8, mostly measured at room temperature)."}, "notes": ["The indices and the reflectance, at normal incidence, hold well below the gap and above the vibrations, and the polarisability is by Clausius and Mossotti's relation. A single permittivity is a mean over directions, and the single index and the reflectance follow from the mean electronic permittivity. The principal indices are listed lowest first, and the birefringence is their spread.", "Tensors have x along a and y in the plane of a and b, and a Born tensor is that of the atom at its site's listed position, with a row for each direction of the field. An element's sites are numbered in the structure's order.", "The listed frequencies are harmonic, at Γ and transverse, with each degenerate set given once. Stability away from Γ wasn't calculated.", "The values leave out spin–orbit coupling.", "The remaining notes are on the crystal's structure and ground state.", "In a wide-gap oxide of Ti, V, Nb, Ta, Mo or W, the gap in r²SCAN is typically 0 to 15% below the measured edge of absorption, by our tests."], "structure": {"cell": {"a": 11.044, "b": 7.639, "c": 5.625}, "sites": [["Sr", "4c", 0.0395, 0.25, 0.0378], ["Ta", "8d", 0.1425, 0.5043, 0.5355], ["O", "4c", 0.1459, 0.25, 0.4699], ["O", "4c", 0.3702, 0.25, 0.1384], ["O", "8d", 0.0242, 0.5336, 0.2819], ["O", "8d", 0.2135, 0.0488, 0.859]], "relaxed_in": "r²SCAN", "starting_structure": "a measured one from the Crystallography Open Database"}, "values": {"static_permittivity": 46.5, "electronic_permittivity": 4.47, "ionic_permittivity": 42.1, "refractive_index": 2.12, "principal_refractive_indices": [2.018, 2.115, 2.209], "birefringence": 0.191, "reflectance_below_the_gap": 0.128, "electronic_polarisability_Å3_per_formula_unit": 15.2, "static_permittivity_tensor": [[39.2, 0, 0], [0, 85.3, 0], [0, 0, 15.1]], "electronic_permittivity_tensor": [[4.47, 0, 0], [0, 4.88, 0], [0, 0, 4.07]], "born_charges_e": [{"site": "Sr", "mean": 2.66, "tensor": [[2.33, 0, -0.17], [0, 2.48, 0], [-0.22, 0, 3.17]]}, {"site": "Ta", "mean": 6.97, "tensor": [[7.2, 0, 0.89], [-0.15, 8.11, 1.24], [-0.33, -0.34, 5.61]]}, {"site": "O1", "mean": -2.99, "tensor": [[-1.33, 0, -0.23], [0, -6.23, 0], [-0.04, 0, -1.42]]}, {"site": "O2", "mean": -2.97, "tensor": [[-1.5, 0, -0.1], [0, -5.92, 0], [-0.22, 0, -1.49]]}, {"site": "O3", "mean": -2.56, "tensor": [[-3.56, 0.09, -0.67], [0.13, -1.74, 0.08], [-0.3, 0.19, -2.38]]}, {"site": "O4", "mean": -2.76, "tensor": [[-3.4, 0.22, -2.1], [0.24, -1.53, -0.15], [-1.84, -0.14, -3.36]]}], "infrared_active_frequencies_cm-1": [67, 100, 104, 106, 119, 138, 159, 162, 173, 191, 193, 197, 201, 224, 229, 276, 319, 321, 324, 338, 338, 364, 367, 408, 419, 419, 422, 443, 460, 467, 478, 506, 527, 553, 629, 642, 728, 842, 899], "permittivity_that_each_adds": [0.01, 2.02, 0.01, 17.1, 0.57, 0.02, 2.15, 1.55, 3.23, 2.19, 5.64, 0.11, 0.91, 1.03, 0.01, 0.1, 0.08, 0.44, 0.94, 0.03, 0.02, 0.57, 0.0, 0.3, 0.66, 0.06, 0.1, 0.1, 0.0, 0.19, 0.01, 0.07, 0.51, 0.84, 0.01, 0.42, 0.01, 0.05, 0.0], "other_optical_frequencies_cm-1": [44, 45, 51, 80, 92, 93, 96, 105, 127, 138, 138, 139, 164, 165, 165, 169, 169, 176, 193, 197, 201, 204, 217, 248, 256, 258, 258, 268, 280, 300, 309, 313, 314, 331, 334, 351, 353, 360, 362, 378, 381, 383, 394, 431, 452, 457, 457, 465, 489, 492, 507, 531, 531, 554, 617, 631, 640, 640, 644, 653, 676, 677, 861, 874, 876, 911], "highest_polar_longitudinal_frequency_cm-1": 900}, "measured": ["Measured on SrTa2O6 (phase not stated): static permittivity 110."], "ground_state": {"method": "r²SCAN", "program": "dft", "energy_above_hull_meV_per_atom": 0, "magnetic_order": "none"}, "notes_on_the_results": {"notes": ["Of the 42.1 that the ions add to the mean permittivity, 17.1 comes from the vibration at 106 cm⁻¹ (kinetic energy 45% Ta, 32% Sr and 23% O) and 5.64 from that at 193 cm⁻¹ (72% O, 15% Ta and 13% Sr). The lowest vibration that adds 0.1 or more is at 100 cm⁻¹ (47% Ta, 41% Sr and 13% O), and adds 2.02. The polar vibrations' mean frequency, weighted by what each adds and taken over inverse squares, is 135 cm⁻¹.", "The lowest optical vibration's kinetic energy is 92% Ta, and the highest one's 99% O.", "The structure's symmetry forbids piezoelectricity."]}, "run_times": {"this_property": ["r²SCAN DFPT Γ-point phonons, permittivity and Born charges with their ground state (36 atoms, 24 k-points, 96-point k-mesh for the field's response in a reduced basis): 3.7 min on one H100 GPU."]}}